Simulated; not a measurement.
{"formula": "Y3Si3O10F", "space_group": "P2_1/c", "property": "dielectric response", "method": {"name": "r²SCAN perturbation theory, at 0 K", "program": "dft", "known_error": "In our tests against measurements, in r²SCAN, electronic permittivities of main-group and closed-shell compounds were typically 4% too high (65 crystals), and static ones under 20 were 4% off (85, mostly measured at room temperature)."}, "notes": ["The indices and the reflectance, at normal incidence, hold well below the gap and above the vibrations, and the polarisability is by Clausius and Mossotti's relation. A single permittivity is a mean over directions, and the single index and the reflectance follow from the mean electronic permittivity. The principal indices are listed lowest first, and the birefringence is their spread.", "Tensors have x along a and y in the plane of a and b, and a Born tensor is that of the atom at its site's listed position, with a row for each direction of the field. An element's sites are numbered in the structure's order.", "The listed frequencies are harmonic, at Γ and transverse, with each degenerate set given once. Stability away from Γ wasn't calculated.", "The remaining notes are on the crystal's structure and ground state.", "The gap in r²SCAN is typically 20 to 30% too narrow, by our tests."], "values": {"static_permittivity": 9.62, "electronic_permittivity": 3.07, "ionic_permittivity": 6.55, "refractive_index": 1.75, "principal_refractive_indices": [1.734, 1.756, 1.77], "birefringence": 0.036, "reflectance_below_the_gap": 0.075, "electronic_polarisability_Å3_per_formula_unit": 20.6, "static_permittivity_tensor": [[9.41, 0, 0.19], [0, 9.68, 0], [0.19, 0, 9.79]], "electronic_permittivity_tensor": [[3.08, 0, 0], [0, 3.01, 0], [0, 0, 3.13]], "born_charges_e": [{"site": "Y1", "mean": 3.8, "tensor": [[3.49, 0.18, -0.03], [0.11, 4.02, 0.15], [-0.01, 0.23, 3.88]]}, {"site": "Y2", "mean": 3.77, "tensor": [[3.83, -0.13, -0.01], [-0.18, 3.57, -0.03], [-0.04, -0.06, 3.9]]}, {"site": "Y3", "mean": 3.8, "tensor": [[3.94, -0.18, -0.12], [-0.2, 3.47, -0.01], [-0.14, -0.01, 4.0]]}, {"site": "Si1", "mean": 3.29, "tensor": [[3.31, -0.27, -0.19], [0.02, 3.16, -0.14], [0.01, -0.09, 3.4]]}, {"site": "Si2", "mean": 3.18, "tensor": [[3.25, 0.06, 0.26], [0.25, 2.91, -0.02], [-0.06, -0.05, 3.39]]}, {"site": "Si3", "mean": 3.37, "tensor": [[3.52, -0.18, -0.07], [-0.28, 3.55, -0.04], [0.08, -0.33, 3.03]]}, {"site": "O1", "mean": -2.03, "tensor": [[-2.39, 0.57, -0.2], [0.55, -1.7, -0.13], [-0.22, -0.04, -2.0]]}, {"site": "O2", "mean": -1.96, "tensor": [[-2.17, -0.41, -0.12], [-0.44, -1.87, 0.43], [-0.07, 0.43, -1.85]]}, {"site": "O3", "mean": -2.02, "tensor": [[-1.9, -0.04, 0.27], [0.05, -2.06, 0.25], [0.33, 0.25, -2.08]]}, {"site": "O4", "mean": -2.02, "tensor": [[-1.85, 0.1, 0.5], [0.14, -2.42, 0.16], [0.46, 0.18, -1.78]]}, {"site": "O5", "mean": -2.01, "tensor": [[-1.53, -0.02, -0.52], [-0.03, -2.1, -0.16], [-0.58, -0.25, -2.4]]}, {"site": "O6", "mean": -1.9, "tensor": [[-1.85, -0.54, 0.45], [-0.63, -2.44, 0.27], [0.39, 0.23, -1.42]]}, {"site": "O7", "mean": -2.0, "tensor": [[-1.89, -0.35, -0.27], [-0.35, -1.6, 0.37], [-0.25, 0.38, -2.51]]}, {"site": "O8", "mean": -1.86, "tensor": [[-1.92, -0.61, 0.25], [-0.74, -1.86, 0.49], [0.35, 0.46, -1.81]]}, {"site": "O9", "mean": -2.03, "tensor": [[-2.17, -0.07, -0.29], [-0.07, -1.24, 0.17], [-0.34, 0.21, -2.7]]}, {"site": "O10", "mean": -2.0, "tensor": [[-2.53, -0.35, -0.25], [-0.33, -1.54, 0.16], [-0.25, 0.14, -1.93]]}, {"site": "F", "mean": -1.37, "tensor": [[-1.16, -0.11, 0.31], [-0.03, -1.85, -0.12], [0.33, -0.11, -1.1]]}], "infrared_active_frequencies_cm-1": [73, 99, 104, 106, 117, 119, 125, 129, 136, 142, 149, 153, 159, 169, 171, 174, 179, 183, 188, 190, 194, 202, 205, 211, 217, 222, 224, 226, 235, 237, 249, 258, 261, 264, 275, 277, 289, 296, 297, 308, 309, 313, 323, 330, 343, 349, 354, 362, 370, 371, 385, 402, 411, 417, 417, 427, 433, 441, 441, 452, 461, 473, 474, 480, 493, 503, 514, 529, 534, 539, 542, 555, 558, 569, 570, 656, 680, 721, 727, 851, 851, 885, 888, 896, 900, 916, 924, 938, 949, 957, 959, 967, 972, 997, 1000, 1000, 1006, 1030, 1033], "permittivity_that_each_adds": [0.01, 0.03, 0.07, 0.15, 0.0, 0.22, 0.04, 0.21, 0.07, 0.1, 0.02, 0.0, 0.28, 0.01, 0.01, 0.16, 0.0, 0.2, 0.1, 0.03, 0.0, 0.1, 0.2, 0.03, 0.02, 0.22, 0.55, 0.07, 0.03, 0.57, 0.08, 0.03, 0.0, 0.12, 0.38, 0.25, 0.0, 0.11, 0.14, 0.0, 0.0, 0.09, 0.11, 0.0, 0.0, 0.01, 0.06, 0.06, 0.0, 0.01, 0.01, 0.1, 0.05, 0.0, 0.06, 0.01, 0.02, 0.01, 0.03, 0.07, 0.03, 0.01, 0.0, 0.09, 0.11, 0.05, 0.07, 0.0, 0.01, 0.08, 0.0, 0.03, 0.02, 0.01, 0.01, 0.04, 0.01, 0.0, 0.04, 0.07, 0.01, 0.04, 0.01, 0.1, 0.02, 0.01, 0.06, 0.05, 0.07, 0.0, 0.01, 0.05, 0.01, 0.02, 0.0, 0.02, 0.04, 0.02, 0.02], "other_optical_frequencies_cm-1": [88, 95, 100, 101, 107, 116, 123, 126, 133, 135, 144, 148, 152, 153, 156, 170, 170, 177, 183, 186, 188, 192, 198, 201, 206, 208, 214, 218, 219, 222, 228, 241, 244, 249, 254, 263, 272, 277, 288, 295, 300, 301, 309, 319, 321, 321, 331, 339, 346, 353, 369, 372, 382, 390, 405, 411, 419, 420, 425, 436, 442, 450, 451, 458, 464, 475, 481, 486, 503, 506, 521, 530, 536, 543, 553, 559, 573, 575, 664, 671, 716, 729, 860, 863, 886, 888, 920, 921, 928, 934, 935, 940, 957, 963, 973, 980, 989, 1014, 1020, 1040, 1045, 1053], "highest_polar_longitudinal_frequency_cm-1": 1078}, "structure": {"cell": {"a": 7.331, "b": 11.161, "c": 11.934, "beta": 120.31}, "sites": [["Y", "4e", 0.0942, 0.2293, 0.1887], ["Y", "4e", 0.2444, 0.0318, 0.9817], ["Y", "4e", 0.3051, 0.098, 0.5039], ["Si", "4e", 0.2143, 0.5378, 0.2083], ["Si", "4e", 0.2165, 0.5862, 0.7407], ["Si", "4e", 0.3781, 0.7452, 0.1112], ["O", "4e", 0.0064, 0.6045, 0.1924], ["O", "4e", 0.011, 0.144, 0.8032], ["O", "4e", 0.1513, 0.0246, 0.1379], ["O", "4e", 0.1546, 0.0885, 0.6295], ["O", "4e", 0.2139, 0.6807, 0.4835], ["O", "4e", 0.3035, 0.6093, 0.1234], ["O", "4e", 0.3501, 0.55, 0.8918], ["O", "4e", 0.3875, 0.6772, 0.7317], ["O", "4e", 0.3957, 0.5218, 0.361], ["O", "4e", 0.3965, 0.2274, 0.3798], ["F", "4e", 0.2554, 0.2153, 0.0602]], "relaxed_in": "r²SCAN", "starting_structure": "a measured one from the Crystallography Open Database"}, "ground_state": {"method": "r²SCAN", "program": "dft", "energy_above_hull_meV_per_atom": 0, "magnetic_order": "none"}, "notes_on_the_results": {"notes": ["Of the 6.55 that the ions add to the mean permittivity, 0.57 comes from the vibration at 237 cm⁻¹ (kinetic energy 49% O, 38% Y and 11% Si) and 0.55 from that at 224 cm⁻¹ (50% O and 41% Y). The lowest vibration that adds 0.1 or more is at 106 cm⁻¹ (49% Y and 43% O), and adds 0.15. The polar vibrations' mean frequency, weighted by what each adds and taken over inverse squares, is 212 cm⁻¹.", "The lowest optical vibration's kinetic energy is 62% Y, 24% O and 12% Si, and the highest one's 65% O and 34% Si.", "The structure's symmetry forbids piezoelectricity."]}, "run_times": {"this_property": ["r²SCAN DFPT Γ-point phonons, permittivity and Born charges with their ground state (68 atoms, 12 k-points, further k-points of its own for the field's response): 8.9 min on 16 vCPUs (Intel Xeon)."]}}